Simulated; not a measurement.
{"formula": "Cr2MnRuN", "space_group": "Amm2", "property": "Bader charges", "method": {"name": "r²SCAN, with Bader's analysis of the density", "program": "our DFT code", "known_error": "In our tests on over 100 crystals, our DFT code's and VASP's mean charges of an element differed by 0.01 e in the median, and by about 0.3 e at most, in perchlorates, where our DFT code's match a calculation with all the electrons."}, "notes": ["A Bader charge is not an oxidation state: in a salt it's usually smaller, and in an alloy it also counts how the atoms share the space.", "Our own script averages the atoms' charges, and gives any maximum of the density on a bond between two like atoms of a non-metal or metalloid to those atoms.", "Electrons between the atoms, as in an electride, count as an atom's unless the density has a maximum there.", "The remaining notes are on the crystal's structure and ground state.", "r²SCAN can give a metal moments that are too large, or that the real one lacks, and can choose the wrong order.", "r²SCAN puts the magnetic metals Cr, Fe and Co too low in energy beside many of their compounds, so this crystal's energy above the hull may be too high."], "values": {"mean_charges_e": {"Cr": 0.92, "Mn": 0.82, "Ru": -1.01, "N": -1.66}, "mean_basin_volumes_Å3": {"Cr": 10.1, "Mn": 10.2, "Ru": 19.6, "N": 8.9}}, "structure": {"cell": {"a": 3.913, "b": 5.494, "c": 5.483}, "sites": [["Cr", "4d", 0, 0.2408, 0], ["Mn", "2b", 0.5, 0, 0.2867], ["Ru", "2b", 0.5, 0, 0.7822], ["N", "2a", 0, 0, 0.2591]], "relaxed_in": "r²SCAN", "starting_structure": "a calculated one from the Alexandria database"}, "ground_state": {"method": "r²SCAN", "program": "our DFT code", "energy_above_hull_meV_per_atom": 213, "magnetic_order": "antiferromagnetic"}, "notes_on_the_results": {"notes": ["The remaining notes are on the crystal's structure and ground state.", "The crystal's relaxation began in space group P4/mmm with 5 atoms in the primitive cell, and didn't keep that symmetry.", "Against the structure on which the magnetic orders were first compared, the lowest one's relaxation shifts atoms by up to 0.11 Å."]}, "run_times": {"this_property": ["Our DFT code, r²SCAN single point with Bader charges (10 atoms, 800 k-points, spin-polarised): 93 s on 16 vCPUs (AMD EPYC)."]}}